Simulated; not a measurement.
{"formula": "KCrF6", "space_group": "R-3", "property": "effective masses", "method": {"name": "r²SCAN+U without spin–orbit coupling or phonons, as the bare bands' conductivity masses, averaged over each edge's carriers at 300 K", "program": "The DFT code and BoltzTraP2 26.3.1"}, "notes": ["A carrier's mass is the harmonic mean over directions.", "The distance to the next band is the least at one k-point, among the states within 0.1 eV of the edge.", "A density-of-states mass is that of one band with both spins which would hold as many carriers.", "The moments are held in their order, which a real crystal may have lost at 300 K. Another order, even of nearly the same energy, can halve or double a heavy mass.", "These masses can depend strongly on the U, and with the same U two codes differed by a quarter in one of our tests. Real carriers in such a crystal may hop as small polarons, which are left out.", "Coordinates of k are in the reciprocal axes of the conventional cell.", "The remaining notes are on the crystal's structure and ground state.", "In our tests on five chlorides and bromides, the gap in r²SCAN with a U was up to 1.5 eV too narrow. We have tested no fluoride, whose gap may be several eV too narrow.", "r²SCAN+U can choose the wrong magnetic order, or give one to a crystal that really has none."], "caution": "Some of these results are doubtful; see the notes after them.", "structure": {"cell": {"a": 7.3, "c": 7.15}, "sites": [["K", "3a", 0, 0, 0], ["Cr", "3b", 0, 0, 0.5], ["F", "18f", 0.0704, 0.2232, 0.6431]], "relaxed_in": "r²SCAN+U (U = 1 eV on Cr)", "starting_structure": "a calculated one from the Materials Project"}, "values": {"electron_mass_mₑ": 13, "electron_masses_by_direction_mₑ": {"in the ab plane": 12, "along c": 16}, "electron_density_of_states_mass_mₑ": 13, "effective_density_of_conduction_states_at_300_K_per_cm3": 1.2e+21, "conduction_bottom_at": "Γ", "distance_to_the_next_conduction_band_of_its_spin_eV": 0.0, "distance_to_the_conduction_bottom_of_the_other_spin_eV": 0.91, "hole_mass_mₑ": 15, "hole_masses_by_direction_mₑ": {"in the ab plane": 14, "along c": 16}, "hole_density_of_states_mass_mₑ": 11, "effective_density_of_valence_states_at_300_K_per_cm3": 9e+20, "valence_top_at": "near k = (0, 0, 0.23)", "distance_to_the_next_valence_band_of_its_spin_eV": 1.28, "distance_to_the_valence_top_of_the_other_spin_eV": 1.36}, "ground_state": {"method": "r²SCAN+U", "program": "dft", "energy_above_hull_meV_per_atom": 0, "magnetic_order": "ferromagnetic", "kind_of_order_is_decided_in_this_method": false}, "notes_on_the_results": {"notes": ["Two bands of one spin meet at the conduction bottom.", "The valence band comes within 0.02 eV of its top at Γ too.", "The gap of these bands, 0.83 eV, is well under HSE06's, 2.82, but HSE06 can overstate the gaps of such compounds, so either may be the nearer.", "The remaining notes are on the crystal's structure and ground state.", "The magnetic order is undecided, since the lowest states are too close to rank with confidence."], "on_the_method": {"known_error": "We have no test on magnets or on bands as narrow as its electrons' and holes', whose masses depend strongly on the functional and the U, and whose real carriers often hop as small polarons."}}, "run_times": {"this_property": ["r²SCAN+U single point with band energies, 4 runs (8 atoms, 432 k-points, spin-polarised): from 10 s (bands at 96 k-points) to 14 s (bands at 320 k-points) on 16 vCPUs, summing to 51 s.", "r²SCAN+U single point with band energies (8 atoms, 432 k-points, bands at 1 k-point, spin-polarised): 11 s on 4 vCPUs (AMD EPYC).", "BoltzTraP2, band interpolation and Boltzmann transport (8 atoms, 3 bands, 355 irreducible k-points): 5 s on 4 vCPUs (AMD EPYC).", "Together these used 15 vCPU-minutes."]}}